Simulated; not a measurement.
{"formula": "ScZrSi2", "space_group": "Amm2", "property": "electric field gradients and quadrupole couplings", "method": {"name": "r²SCAN", "program": "dft", "known_error": "In our tests on 74 crystals, 83 quadrupole couplings of various elements lay typically 10% from the measured ones, and within 25% four times in five, though small ones can be far off."}, "notes": ["The gradients are for atoms at rest. Vzz is the tensor's principal value of largest size. A coupling is the size of eQVzz/h, for the isotope's tabulated quadrupole moment Q (Stone, IAEA, INDC(NDS)-0833, 2021). A site's number counts its element's sites in the structure's order."], "caution": "Some of these results are doubtful; see the notes after them.", "values": {"sites": {"Sc": {"Vzz_1e21_V_per_m2": 0.48, "asymmetry": 0.18, "Vzz_axis": "along b", "isotope": "45Sc", "quadrupole_coupling_size_MHz": 2.53, "highest_NQR_line_MHz": 0.541}, "Zr": {"Vzz_1e21_V_per_m2": 1.49, "asymmetry": 0.19, "isotope": "91Zr", "quadrupole_coupling_size_MHz": 6.33, "highest_NQR_line_MHz": 1.89}, "Si1": {"Vzz_1e21_V_per_m2": -2.08, "asymmetry": 0.01}, "Si2": {"Vzz_1e21_V_per_m2": -1.91, "asymmetry": 0.66}}}, "structure": {"cell": {"a": 3.724, "b": 3.858, "c": 9.92}, "sites": [["Sc", "2a", 0, 0, 0], ["Zr", "2b", 0.5, 0, 0.2826], ["Si", "2a", 0, 0, 0.7237], ["Si", "2b", 0.5, 0, 0.5626]], "relaxed_in": "r²SCAN", "starting_structure": "a calculated one from the Open Quantum Materials Database"}, "ground_state": {"method": "r²SCAN", "program": "dft", "energy_above_hull_meV_per_atom": 11, "magnetic_order": "none"}, "notes_on_the_results": {"notes": ["At Zr, Si1 and Si2, a coarser mesh of k-points may change the gradient by up to a quarter, or by 0.04 × 10²¹ V/m² where it is small."]}, "run_times": {"this_property": ["r²SCAN single point with electric field gradients, 2 runs (4 atoms): 11 s (5,400 k-points) and 26 s (14,080 k-points) on 16 vCPUs (AMD EPYC)."]}}